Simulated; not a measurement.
{"formula": "Au3GeBi", "space_group": "Imma", "property": "relaxed structure and formation energy", "method": {"name": "r²SCAN", "program": "our DFT code", "known_error": "On compounds other than oxides and halides in our tests, it missed measured formation enthalpies by 0.06 eV per atom and volumes by 1.6% on average. Its competing phases and elements may have used any of our builds. Put on one zero, their energies agreed within 0.13 meV per atom in nine of ten, but about one magnetic run in fifty ended in another state."}, "notes": ["A learned potential took the relaxation's first steps, and DFT finished it. No distortion of lower symmetry was looked for, except any that an order of spins or orbitals brings, so the crystal may be unstable against one.", "The values with spin–orbit coupling rest on a further run, with no atom moved. All the others leave it out. In our tests on six compounds, our DFT code and VASP differed by 0.01 eV per atom on average in the coupling's effect on the formation energy.", "The hull is built from a list of measured and predicted phases of these elements, in the same method. Most of those were relaxed by a learned potential and then loosely by DFT, which in a few left the potential's cell as it was.", "In our tests the cohesive energies of 22 transition metals missed by 0.4 eV per atom on average, and a compound carries its elements' errors in proportion.", "Without spin–orbit coupling, which lowers free atoms of Tl, Pb, Bi and Po, the cohesive energy is too high.", "The states at the Fermi level are averaged over about 0.1 eV.", "A label such as Au1 counts that element's sites, in the structure's order.", "The formation energy is relative to fcc Au, diamond Ge and rhombohedral Bi.", "Our list of phases has no other structure of this formula, so none was compared."], "values": {"formation_energy_eV_per_atom": 0.072, "energy_above_hull_meV_per_atom": 77, "cohesive_energy_eV_per_atom": 3.21, "band_gap_eV": 0.0, "states_at_fermi_level_per_eV_per_atom": 0.32, "unenhanced_sommerfeld_coefficient_mJ_per_K2_per_mol_of_atoms": 0.74, "density_g_per_cm3": 13.28, "volume_Å3_per_atom": 21.83, "magnetic_order": "none", "formation_energy_with_spin_orbit_eV_per_atom": 0.082, "band_gap_with_spin_orbit_eV": 0.0, "states_at_fermi_level_with_spin_orbit_per_eV_per_atom": 0.34, "dimensions_of_bonding": 3, "is_polar": false, "nearest_neighbours_Å": {"Au–Ge": 2.5, "Au–Bi": 3.09}, "neighbours": {"Au1": "1 Ge at 2.50 Å, 2 Au at 2.88 Å and 6 Bi (4 at 3.09 and 2 at 3.10 Å)", "Au2": "2 Ge at 2.55 Å (114° apart) and 8 Au (2 at 2.91, 2 at 3.01 and 4 at 3.07 Å)", "Au3": "2 Ge at 2.55 Å (118° apart) and 8 Au (2 at 3.01, 2 at 3.03 and 4 at 3.07 Å)", "Ge": "5 Au (1 at 2.50 and 4 at 2.55 Å) [distorted square pyramid]", "Bi": "6 Au (4 at 3.09 and 2 at 3.10 Å) and 2 Bi at 3.40 Å"}, "shortest_distances_of_other_pairs_Å": {"Ge–Bi": 3.73}, "lowest_mixture_of_other_formulas": [{"formula": "AuBi", "space_group": "P6_3/mmc", "share_of_atoms": 0.4, "formation_energy_eV_per_atom": -0.012, "structure_is_from": "Alexandria"}, {"formula": "Au", "share_of_atoms": 0.4}, {"formula": "Ge", "share_of_atoms": 0.2}], "energy_above_that_mixture_meV_per_atom": 77}, "structure": {"cell": {"a": 4.282, "b": 4.386, "c": 23.242}, "sites": [["Au", "4e", 0, 0.25, 0.0403], ["Au", "4e", 0, 0.25, 0.2925], ["Au", "4e", 0, 0.25, 0.7961], ["Ge", "4e", 0, 0.25, 0.1477], ["Bi", "4e", 0, 0.25, 0.5559]], "relaxed_in": "r²SCAN", "before_relaxation": {"source": "a calculated one from the Alexandria database", "space_group": "Imma", "cell": {"a": 4.28, "b": 4.428, "c": 23.602}, "sites": [["Au", "4e", 0, 0.25, 0.0392], ["Au", "4e", 0, 0.25, 0.2929], ["Au", "4e", 0, 0.25, 0.796], ["Ge", "4e", 0, 0.25, 0.1461], ["Bi", "4e", 0, 0.25, 0.5577]]}}, "notes_on_the_results": {"notes": ["No lower state came from starting with parallel spins."]}, "run_times": {"relaxation_and_ground_state": ["The learned potential PET-MAD, first guess at the structure, which DFT may not use (10 atoms): 16 s on 4 vCPUs (AMD EPYC).", "Our DFT code, r²SCAN single point, 5 runs (10 atoms): from 15 s (49 k-points, spin-polarised) to 67 s (480 k-points) on 4 vCPUs (Intel Xeon), summing to 2.8 min.", "Our DFT code, r²SCAN relaxation (10 atoms, 200 k-points, 5 steps): 13 s on 16 vCPUs (AMD EPYC).", "Our DFT code, r²SCAN single point with band energies (10 atoms, 200 k-points, bands at 204 k-points): 11 s on 16 vCPUs (AMD EPYC).", "Our DFT code, r²SCAN single point with density of states (10 atoms, 147 k-points, 1,176-point k-mesh for the density of states): 9 s on 16 vCPUs (AMD EPYC).", "Our DFT code, r²SCAN+SOC single point with density of states (10 atoms, 147 k-points, 1,176-point k-mesh for the density of states): 30 s on 16 vCPUs (AMD EPYC).", "Together these used 29 vCPU-minutes."]}}